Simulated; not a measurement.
{"formula": "Ta4GeB2As", "space_group": "P-6m2", "property": "electric field gradients and quadrupole couplings", "method": {"name": "r²SCAN", "program": "dft", "known_error": "In our tests on 74 crystals, 83 quadrupole couplings of various elements lay typically 10% from the measured ones, and within 25% four times in five, though small ones can be far off."}, "notes": ["The gradients are for atoms at rest. Vzz is the tensor's principal value of largest size. A coupling is the size of eQVzz/h, for the isotope's tabulated quadrupole moment Q (Stone, IAEA, INDC(NDS)-0833, 2021). A site's number counts its element's sites in the structure's order.", "Spin–orbit coupling is left out, which can move the gradients at and beside Ta. In our tests it moved some heavy elements' by next to nothing, and Bi's in Bi₂Se₃ by over half."], "caution": "Some of these results are doubtful; see the notes after them.", "values": {"sites": {"Ta1": {"Vzz_1e21_V_per_m2": -3.38, "asymmetry": 0.0, "isotope": "181Ta", "quadrupole_coupling_size_MHz": 259, "highest_NQR_line_MHz": 55.5}, "Ta2": {"Vzz_1e21_V_per_m2": -2.24, "asymmetry": 0.0, "isotope": "181Ta", "quadrupole_coupling_size_MHz": 171, "highest_NQR_line_MHz": 36.7}, "Ge": {"Vzz_1e21_V_per_m2": -13.5, "asymmetry": 0.0, "isotope": "73Ge", "quadrupole_coupling_size_MHz": 64.1, "highest_NQR_line_MHz": 10.7}, "B": {"Vzz_1e21_V_per_m2": 0.0}, "As": {"Vzz_1e21_V_per_m2": -2.82, "asymmetry": 0.0, "Vzz_axis": "along c", "isotope": "75As", "quadrupole_coupling_size_MHz": 21.2, "highest_NQR_line_MHz": 10.6}}}, "structure": {"cell": {"a": 3.327, "c": 12.257}, "sites": [["Ta", "2g", 0, 0, 0.3525], ["Ta", "2h", "1/3", "2/3", 0.1559], ["Ge", "1a", 0, 0, 0], ["B", "2i", "2/3", "1/3", 0.2532], ["As", "1d", "1/3", "2/3", 0.5]], "relaxed_in": "r²SCAN", "starting_structure": "a calculated one from the Open Quantum Materials Database"}, "ground_state": {"method": "r²SCAN", "program": "dft", "energy_above_hull_meV_per_atom": 41, "magnetic_order": "none"}, "notes_on_the_results": {"notes": ["By Löwdin's projections, As's p orbital along the axis of Vzz holds 1.27 electrons, and the two across it 1.21 each on average. These counts move charge from anions to cations, so they compare only between sites with like neighbours, and to about 0.03 electron. In our tests an imbalance of under 0.2 electron followed the gradient poorly.", "At B, Vzz is under 0.005 in size, and is counted as zero.", "At Ta1, Ta2 and Ge, a coarser mesh of k-points may change the gradient by up to a quarter, or by 0.04 × 10²¹ V/m² where it is small."]}, "run_times": {"this_property": ["r²SCAN single point with electric field gradients (8 atoms, 4,375 k-points): 14 s on 16 vCPUs (AMD EPYC).", "r²SCAN single point with electric field gradients (8 atoms, 2,166 k-points): 33 s on 4 vCPUs (AMD EPYC).", "r²SCAN single point (8 atoms, 900 k-points): 28 s on 4 vCPUs (AMD EPYC).", "Together these used 7.8 vCPU-minutes."]}}